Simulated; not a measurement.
{"formula": "RbAuTe", "space_group": "Pmma", "property": "large polarons", "method": {"name": "r²SCAN+rVV10, by Fröhlich's model and Feynman's solution of it, from the band masses, the Born charges and the vibrations at Γ, with the response to a field in r²SCAN", "program": "dft", "known_error": "In our tests on six simple semiconductors and halides, the electrons' coupling lay within 20% of the value that follows from measurements in five (listed by Devreese, arXiv:cond-mat/0004497) and was half of it in CuCl (whose measured phonon we took from memory), and holes, edges of d or f bands and compounds of Pb, Bi or Po weren't tested."}, "notes": ["Spin–orbit coupling is left out. Where an edge is made of the levels of Au or Te, other than s levels, it can change that carrier's mass severalfold, and the other values change with the mass.", "Masses are in electron masses, at the polar phonons' energy from each band edge, and α is the Fröhlich coupling. The model leaves out short-range forces, which can trap a carrier whatever its α.", "Here k is in the reciprocal vectors of the cell that is given.", "The remaining notes are on the crystal's structure and ground state.", "Without spin–orbit coupling, a narrow gap in r²SCAN+rVV10 of a compound of Sb, Te, Hg or Tl can be too wide as well as too narrow.", "With spin–orbit coupling a gap in r²SCAN+rVV10 is usually too narrow, so it needn't be nearer the real one than the gap without."], "caution": "Some of these results are doubtful; see the notes after them.", "structure": {"cell": {"a": 5.821, "b": 5.03, "c": 7.258}, "sites": [["Rb", "2e", 0.25, 0, 0.2913], ["Au", "2b", 0, 0.5, 0], ["Te", "2f", 0.25, 0.5, 0.6991]], "relaxed_in": "r²SCAN+rVV10", "starting_structure": "a measured one from the Crystallography Open Database"}, "values": {"electron_frohlich_coupling": 1.53, "electron_polaron_binding_meV": 18, "electron_polaron_mass_m_e": 0.63, "hole_frohlich_coupling": 1.48, "hole_polaron_binding_meV": 17, "hole_polaron_mass_m_e": 0.84, "mean_longitudinal_polar_phonon_meV": 11}, "ground_state": {"method": "r²SCAN+rVV10", "program": "dft", "energy_above_hull_meV_per_atom": 0, "magnetic_order": "none"}, "notes_on_the_results": {"notes": ["ε∞ is 6.19 and ε₀ is 8.96, and 1/ε∞ − 1/ε₀, as a mean over directions, is 0.0538. The longitudinal polar modes that screen most lie between 8 and 21 meV.", "Electrons, at Γ: the conductivity mass is 0.46, and α uses ⟨√m⟩² = 0.57. Summed over the polar modes, α is 1.53, and with a mean phonon of 11 meV the length √(ħ/2mω) is 24.4 Å. The polaron is bound by 17.7 meV, and its mass is 0.63. By direction and band, the masses run from about 0.22 to 1.4 or more, so one mass stands for them only roughly.", "Holes, at Γ: the conductivity mass is 0.63, and α uses ⟨√m⟩² = 0.64. Summed over the polar modes, α is 1.48, and with a mean phonon of 11 meV the length √(ħ/2mω) is 22.9 Å. The polaron is bound by 17.1 meV, and its mass is 0.84. Another valley at the zone-boundary point k = (0, 0, 0.5), 0.07 eV further from the gap, is left out.", "With so narrow a calculated gap, ε∞ and a light band's mass can be far off, and the polarons' values with them."]}, "run_times": {"this_property": ["r²SCAN+rVV10 finite-difference Γ-point phonons with their ground state (6 atoms, 120 k-points): 33 s on 16 vCPUs (AMD EPYC).", "r²SCAN DFPT permittivity and Born charges with their ground state (6 atoms, 120 k-points, 336-point k-mesh for the density and further k-points of its own for the field's response): 59 s on 16 vCPUs (AMD EPYC).", "r²SCAN+rVV10 single point with band energies, 3 runs (6 atoms, 48 k-points): from 6 s (bands at 4 k-points) to 15 s (bands at 56 k-points) on 4 vCPUs (AMD EPYC), summing to 29 s.", "Together these used 26 vCPU-minutes."]}}